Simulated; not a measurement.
{"formula": "Y6Te2S", "space_group": "C2/m", "property": "electric field gradients and quadrupole couplings", "method": {"name": "r²SCAN+rVV10", "program": "dft", "known_error": "In our tests on 74 crystals, 83 quadrupole couplings of various elements lay typically 10% from the measured ones, and within 25% four times in five, though small ones can be far off."}, "notes": ["The gradients are for atoms at rest. Vzz is the tensor's principal value of largest size. A coupling is the size of eQVzz/h, for the isotope's tabulated quadrupole moment Q (Stone, IAEA, INDC(NDS)-0833, 2021). A site's number counts its element's sites in the structure's order.", "Spin–orbit coupling is left out, which can move the gradients at and beside Te. In our tests it moved some heavy elements' by next to nothing, and Bi's in Bi₂Se₃ by over half."], "caution": "Some of these results are doubtful; see the notes after them.", "values": {"sites": {"Y1": {"Vzz_1e21_V_per_m2": 7.46, "asymmetry": 0.04}, "Y2": {"Vzz_1e21_V_per_m2": 2.68, "asymmetry": 0.02}, "Y3": {"Vzz_1e21_V_per_m2": 2.81, "asymmetry": 0.26}, "Te": {"Vzz_1e21_V_per_m2": -9.4, "asymmetry": 0.25}, "S": {"Vzz_1e21_V_per_m2": -1.26, "asymmetry": 0.78, "Vzz_axis": "at 55° to its shortest bond (to Y)", "isotope": "33S", "quadrupole_coupling_size_MHz": 2.11, "highest_NQR_line_MHz": 1.16}}}, "structure": {"cell": {"a": 12.367, "b": 4.044, "c": 9.78, "beta": 91.17}, "sites": [["Y", "4i", 0.0588, 0, 0.2669], ["Y", "4i", 0.3633, 0, 0.0496], ["Y", "4i", 0.3625, 0, 0.4552], ["Te", "4i", 0.246, 0, 0.7532], ["S", "2a", 0, 0, 0]], "relaxed_in": "r²SCAN+rVV10", "starting_structure": "a calculated one from the Alexandria database"}, "ground_state": {"method": "r²SCAN+rVV10", "program": "dft", "energy_above_hull_meV_per_atom": 15, "magnetic_order": "none"}, "notes_on_the_results": {"notes": ["By Löwdin's projections, S's p orbital along the axis of Vzz holds 1.56 electrons, and the two across it 1.53 each on average. These counts move charge from anions to cations, so they compare only between sites with like neighbours, and to about 0.03 electron. In our tests an imbalance of under 0.2 electron followed the gradient poorly.", "At Y1, Y2, Y3 and Te, a coarser mesh of k-points may change the gradient by up to a quarter, or by 0.04 × 10²¹ V/m² where it is small."]}, "run_times": {"this_property": ["r²SCAN+rVV10 single point with electric field gradients, 2 runs (9 atoms): 21 s (768 k-points) and 29 s (1,764 k-points) on 16 vCPUs (AMD EPYC).", "r²SCAN+rVV10 single point (9 atoms, 384 k-points): 16 s on 16 vCPUs (AMD EPYC).", "Together these used 18 vCPU-minutes."]}}